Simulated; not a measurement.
{"molecule": "FeCpH", "what": "The cross section and rate for the ionisation of (cyclopentadienyl)hydridoiron by electrons, with its polarisability, in the gas", "formula": "C5H6Fe", "ligands": {"Cp": "cyclopentadienyl"}, "about": "Each species is calculated as one molecule in vacuum, in its lowest form found. Molecules are chosen to fill series, and some have never been made.", "series": ["The ions of MCpH, in the gas", "The ions of FeCpX, in the gas", "The ions of FeCp₂₋ₙHₙ, in the gas", "The ions of FeCpH(CO)ₙ, in the gas"], "method": {"structure": "The lowest form found of the neutral, a quintet, from starts that the learned potential OrbMol-v2 proposed. It was relaxed in ωB97X-D3(BJ), in PySCF.", "cross_section": "The binary-encounter-Bethe (BEB) model of Kim and Rudd (Phys. Rev. A 50, 3954), a formula with no fitted constant, on the binding and kinetic energies of Hartree–Fock orbitals from PySCF 2.15.1. Those are in def2-TZVP. The level with the largest share (99%) of the orbital that ωB97X-D3(BJ)'s ion lacks is moved to ωB97M-V's vertical ionisation energy, as is any that lies above that, and the others keep Hartree–Fock's energies, which are often too deep. The rates depend strongly on those levels, so they're rougher than the peak. It's the total over all the ions that a collision gives, but leaves out excitation followed by autoionisation. Orbitals of like energies are listed together. Atoms beyond Ne have that basis uncontracted, and SBKJC core potentials, after Huo and Kim (Chem. Phys. Lett. 319, 576). Ionisation from those cores is left out.", "on_G₀W₀'s_levels": "The same sum, on ωB97X-D3(BJ)'s orbitals in that basis, with their binding energies from PySCF's G₀W₀ (density-fitted, by analytic continuation), and with no level moved. Each estimates a band of the photoelectron spectrum, without spin–orbit coupling, though beyond about 20 eV a real band often breaks up into satellites. Levels that DFT puts deeper than 40 eV only keep DFT's energies, and are marked so. A level's make-up is Löwdin's, in the free atoms' orbitals. Each spin has levels of its own, which only roughly stand for the ion's multiplets.", "dipole_and_polarisability": "ωB97M-V without its VV10 term, in PySCF, with all electrons in x2c-TZVPPall and diffuse functions. The polarisability is the electronic part alone, from the dipole in small static fields."}, "checks_against_measurements": ["On 1 measured peak cross section of a transition metal's compound, BEB on Hartree–Fock's levels is off by 0.30 Å² (2.0%), but that is too few to judge. BEB on G₀W₀'s levels is off by 9.7%.", "The rates, and the cross sections away from the peak, aren't checked.", "On 23 measured first photoelectron bands of transition metals' compounds (mostly closed shells), G₀W₀ is off by a mean of 0.25 eV (2.6%) and at most 0.7 eV, which passes the limit of 5% that was set beforehand. Their deeper levels aren't checked.", "On 16 measured polarisabilities (of hydrides, halides, three metallocenes and OsO4), ωB97M-V is off by a mean of 0.31 Å³ (3.6%), which passes the limit of 6% that was set beforehand, as do its trends. It had no case like this one, so this counts as unchecked."], "vertical_ionisation_energy_eV": {"ωB97M-V": 8.34, "PBE0-D3(BJ)": 8.03, "r²SCAN-D4": 7.82, "B2GP-PLYP-D3(BJ)": 8.18, "CCSD(T)": 8.04}, "Hartree–Fock_orbitals_[binding_eV,kinetic_eV,electrons]": [[8.8, 35.5, 2], [9.4, 30.7, 2], [10.2, 20.1, 1], [11.1, 18.3, 1], [12.0, 176.3, 1, "moved to the ionisation energy"], [14.6, 38.1, 4], [15.2, 26.7, 1], [15.2, 37.3, 2], [15.2, 42.9, 1], [15.3, 33.4, 2], [16.2, 188.3, 1], [17.4, 191.4, 1], [18.1, 153.4, 1], [18.5, 185.8, 2], [19.6, 26.1, 1], [19.9, 55.2, 1], [20.5, 37.1, 4], [26.5, 41.9, 4], [32.3, 38.0, 2], [67.2, 102.1, 1], [68.9, 102.9, 2], [80.1, 105.0, 2], [82.2, 106.1, 1], [109.8, 55.8, 1], [120.3, 56.8, 1], [305.8, 435.9, 10]], "BEB_cross_section_Å²": {"10 eV": 0.346, "12 eV": 1.28, "15 eV": 2.68, "20 eV": 5.5, "30 eV": 9.73, "50 eV": 13.3, "70 eV": 14.1, "100 eV": 13.8, "200 eV": 11.2, "500 eV": 6.8, "1000 eV": 4.2}, "its_peak": {"eV": 76, "Å²": 14.1}, "BEB_rate_coefficient_for_Maxwellian_electrons_m³_per_s": {"kT = 2 eV": {"value": 5.9e-16, "with_the_methods'_highest_and_lowest_ionisation_energies": [5.9e-16, 6.1e-16]}, "kT = 3 eV": {"value": 3.9e-15, "with_the_methods'_highest_and_lowest_ionisation_energies": [3.9e-15, 4e-15]}, "kT = 5 eV": {"value": 2.2e-14, "with_the_methods'_highest_and_lowest_ionisation_energies": [2.2e-14, 2.2e-14]}, "kT = 10 eV": {"value": 1e-13, "with_the_methods'_highest_and_lowest_ionisation_energies": [1e-13, 1e-13]}}, "on_G₀W₀'s_levels": {"G₀W₀_levels_[binding_eV,kinetic_eV,electrons,make-up]": [[8.3, 175.1, 1, "97% Fe 3d"], [8.6, 53.2, 2, "89% C 2p"], [9.4, 39.5, 2, "88% C 2p"], [9.7, 33.5, 1, "59% H 1s, 29% Fe 4s"], [10.3, 28.8, 1, "69% H 1s"], [11.0, 187.6, 1, "97% Fe 3d"], [12.0, 184.4, 1, "92% Fe 3d"], [12.5, 143.8, 3, "67% Fe 3d, 25% C 2p"], [13.5, 37.9, 3, "78% C 2p"], [13.5, 46.2, 1, "72% C 2p"], [13.9, 26.4, 1, "86% C 2p"], [14.1, 35.5, 2, "70% C 2p, 26% H 1s"], [14.2, 43.3, 1, "74% C 2p"], [14.2, 71.5, 2, "52% C 2p, 26% Fe 3d"], [17.9, 28.0, 2, "55% C 2p, 30% H 1s"], [18.3, 37.0, 4, "48% C 2p, 25% C 2s"], [22.9, 42.4, 4, "55% C 2s, 30% C 2p"], [27.4, 38.7, 2, "63% C 2s, 25% C 2p"], [61.4, 102.6, 3, "100% Fe 3p", "DFT's"], [66.2, 104.4, 2, "100% Fe 3p", "DFT's"], [67.6, 105.0, 1, "99% Fe 3p", "DFT's"], [96.9, 55.7, 1, "98% Fe 3s", "DFT's"], [101.9, 56.4, 1, "98% Fe 3s", "DFT's"], [279.9, 435.4, 10, "99% C 1s", "DFT's"]], "BEB_cross_section_Å²": {"10 eV": 0.329, "12 eV": 1.2, "15 eV": 2.86, "20 eV": 6.03, "30 eV": 10.7, "50 eV": 14.6, "70 eV": 15.6, "100 eV": 15.4, "200 eV": 12.6, "500 eV": 7.72, "1000 eV": 4.78}, "its_peak": {"eV": 78, "Å²": 15.6}, "BEB_rate_coefficient_for_Maxwellian_electrons_m³_per_s": {"kT = 2 eV": 5.9e-16, "kT = 3 eV": 4.1e-15, "kT = 5 eV": 2.3e-14, "kT = 10 eV": 1.1e-13}, "agreement": "Its first level, at 8.31 eV, is within 1% of ωB97M-V's vertical ionisation energy. Its peak is 11% above that on Hartree–Fock's levels, and its rate at kT = 3 eV is 4% above theirs."}, "in_ωB97M-V": {"dipole_moment_D": 1.65, "mean_polarisability_Å³": 12.0}, "atoms_in_ωB97X-D3(BJ)_Å": "Fe 0.000 0.000 0.000; C -1.527 -1.724 -0.168; C -0.224 -2.278 -0.150; C 0.482 -1.782 -1.277; C -0.391 -0.918 -1.995; C -1.633 -0.883 -1.305; H -2.299 -1.895 0.568; H 0.169 -2.950 0.599; H 1.499 -2.028 -1.549; H -0.158 -0.396 -2.912; H -2.506 -0.316 -1.595; H 0.532 1.266 0.867", "run_times": ["ωB97X-D3(BJ) relaxations of a neutral species, with its vibrations, and its single points in four functionals and with spin–orbit coupling, and its ions at that structure, its Hartree–Fock orbitals and its dipole in small fields, in PySCF (12 atoms): 1,887 s on 8 vCPUs (AMD EPYC).", "ωB97X-D3(BJ) single points of a neutral and its cation, with the neutral's Hartree–Fock orbitals and G0W0 levels, in PySCF (12 atoms): 102 s on 4 vCPUs (AMD EPYC)."]}